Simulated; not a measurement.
{"formula": "Zr2GeSi", "space_group": "P2_1/m", "property": "optical response and colour of a metal", "method": {"name": "r²SCAN", "program": "dft", "known_error": "In our tests on 21 metals, its reflectance near 633 nm missed the measured one by 4 percentage points in the median, but by 19 to 28 in copper, TiN and AuAl₂, and in an earlier test by 38 in VN."}, "notes": ["The spectrum is that of independent particles, without local fields or spin–orbit coupling. The free electrons' damping isn't calculated, but taken as 0.1 eV. The transitions between bands are smeared by 0.1 eV, and their lifetimes, which would smooth peaks and dips, are left out.", "A reflectance is a flat surface's at normal incidence, and the colour is that of its mirror reflection in daylight. They and ε are means over polarisations. The film is free-standing and has that mean ε, and the sunlight is AM1.5G. The sphere is far smaller than the wavelength, and a value for a range is a mean over photon energy.", "The lowest plasmon is taken as the first energy at which ε₁ rises through zero with an ε₂ under 2, or under 5 if that zero is sharp. The strongest peak of energy loss can lie far higher. Over 8 eV ε₁ often grazes zero, so the plasmon can be many eV wide, and another zero could have counted. Its energy hasn't been tested against measurement."], "values": {"unscreened_plasma_energy_of_free_electrons_eV": 2.62, "least_unscreened_plasma_energy_over_polarisations_eV": 2.55, "polarisation_of_plasmon_and_onset": "none, as they are those of the mean ε", "lowest_plasmon_eV": 17.78, "interband_onset_eV": null, "reflectance_percent": {"450 nm": 44, "550 nm": 46, "633 nm": 52, "650 nm": 53}, "permittivity_at_633_nm": {"ε1": 0.53, "ε2": 18}, "interband_ε2": {"0.5 eV": 67, "0.75 eV": 51, "1 eV": 36, "1.25 eV": 30, "1.5 eV": 27, "2 eV": 18, "3 eV": 14, "5 eV": 11}, "colour_CIELAB": {"L*": 74, "a*": 3, "b*": 3, "C*": 4}, "sunlight_absorbed_by_an_opaque_piece_percent": 46, "daylight_through_a_10_nm_film_percent": 28, "width_of_hyperbolic_range_eV": 0.0, "absorption_of_a_small_sphere_in_water_um2_per_um3": {"400 to 700 nm": 14, "700 to 1350 nm": 5.0}, "mean_interband_ε2_from_800_to_2500_nm": 40}, "structure": {"cell": {"a": 5.359, "b": 3.845, "c": 7.075, "beta": 90.24}, "sites": [["Zr", "2e", 0.1247, 0.25, 0.1688], ["Zr", "2e", 0.369, 0.25, 0.6842], ["Ge", "2e", 0.8464, 0.25, 0.5484], ["Si", "2e", 0.6353, 0.25, 0.042]], "relaxed_in": "r²SCAN", "starting_structure": "a calculated one from the Open Quantum Materials Database"}, "ground_state": {"method": "r²SCAN", "program": "dft", "energy_above_hull_meV_per_atom": 0, "magnetic_order": "none"}, "notes_on_the_results": {"notes": ["The free electrons' plasma energy is 2.62 eV (2.7 at 38° from a, 2.6 along b and 2.6 at 38° from c). The mean ε₁ first rises through zero at 0.34 eV, but with an ε₂ of 95 that is too damped to count as a plasmon. The lowest zero that is sharp, or has little loss, is the plasmon at 17.78 eV.", "The mean ε₂ of the transitions between bands is already over 1 at 0.3 eV, the lowest energy that is looked at, so no onset is given. A clear window, in which it stays under 1 just above the plasmon, is looked for only where the plasmon lies under 5 eV.", "At 633 nm, by axis, ε is −0.17 + 19i at 12° from a, 0.03 + 17i along b and 1.7 + 19i at 12° from c. Depending on the polarisation, the reflectance runs from 51 to 53%, a contrast of 2 points.", "The absorption of a small sphere of it in water has no strong, clear peak between 0.5 and 5 eV, but rises to 40 μm² per μm³ by 5 eV. The sphere's plasmon needs ε₁ near −3.5 and a small ε₂.", "From 0.54 eV to 2.02 eV, ε₁ is negative for one polarisation and positive for another, and that is the widest of several such stretches. But to count as hyperbolic it has to be larger in size than ε₂ in both, and no such range is 0.05 eV wide. Within that stretch it comes nearest at 1.28 eV, where ε is −3.3 + 31i along b and 6.6 + 30i at 14° from c."]}, "run_times": {"this_property": ["r²SCAN single point with independent-particle optics (8 atoms, 384 k-points, 96-point k-mesh for the optics, 107 bands, k·p interpolation between the k-points): 71 s on 4 vCPUs (AMD EPYC)."]}}